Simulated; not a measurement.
{"formula": "Ti3VZn2", "space_group": "Cmmm", "property": "orbital make-up of the electronic states", "method": {"name": "r²SCAN, with Löwdin's projections of the states", "program": "our DFT code", "known_error": "In our tests on 61 crystals, our DFT code and VASP agreed within 0.05 eV on a centre and 1 point on a share nine times in ten, but another choice of orbitals often changes a share by 10 to 60% of itself, and typically moves a centre by 0.1 eV, or by 0.3 for an early metal's d and 0.7 for a metal's p."}, "notes": ["Our DFT code projects the states on free atoms' orbitals, made orthogonal by Löwdin's method, and our own script averages over energy, so counts and shares are approximate.", "A shell's centre is the mean energy of the middle 80% of its filled states, over all its element's atoms, and its marks are the means around their 10% and 90% points. Its count includes its share of the bonds, so a formally empty shell has one too.", "In our tests against measurement (in arXiv:1505.05245 and arXiv:2007.11150), r²SCAN put the d states of Zn and Cd 1.6 to 3.2 eV too high.", "Energies are from the Fermi level, and states are counted down to −17 eV. A shell may have gaps between its marks, so its centre is a mean and needn't be a level. Weight in a distant band can pull a mark far out, and the centre too.", "Densities of states are of both spins, and are converged to about 5%, except beside narrow peaks and in dips. Those at the Fermi level are averaged over about 0.1 eV, so beside a steep edge they take in its tail.", "The rest of the states lies in shells that aren't named, such as most elements' outer s, or in no orbital, as between the atoms. Most metals' empty p shells aren't projected on, so their neighbours' counts and shares take in part of that weight.", "The remaining notes are on the crystal's structure and ground state.", "r²SCAN can give a metal moments that are too large, or that the real one lacks, and can choose the wrong order."], "structure": {"cell": {"a": 4.449, "b": 13.31, "c": 6.303}, "sites": [["Ti", "4k", 0, 0, 0.2434], ["Ti", "8n", 0, 0.3318, 0.2442], ["V", "4i", 0, 0.1674, 0], ["Zn", "2b", 0.5, 0, 0], ["Zn", "2c", 0.5, 0, 0.5], ["Zn", "4j", 0, 0.1659, 0.5]], "relaxed_in": "r²SCAN", "starting_structure": "a calculated one from the Alexandria database"}, "values": {"filled_shells": {"Ti 3d": {"electrons_per_atom": 3.1, "centre_eV": -1.36, "lower_mark_eV": -3.7, "upper_mark_eV": -0.3}, "V 3d": {"electrons_per_atom": 4.0, "centre_eV": -1.47, "lower_mark_eV": -2.6, "upper_mark_eV": -0.5}, "Zn 3d": {"electrons_per_atom": 9.9, "centre_eV": -7.15, "lower_mark_eV": -7.4, "upper_mark_eV": -7.0}}, "states_at_the_fermi_level_per_eV_per_atom": 0.53, "mean_states_per_eV_per_atom_in_ranges_from_the_fermi_level": {"−1.5 to 0 eV": 1.05, "−0.3 to 0 eV": 0.72, "0 to 0.3 eV": 0.59, "0 to 1.5 eV": 0.93}, "shares_at_the_fermi_level_percent": {"Ti 3d": 65, "V 3d": 15, "Zn 3d": 1, "the rest": 19}, "states_at_the_fermi_level_per_eV_per_atom_of_its_element": {"Ti 3d": 0.69, "V 3d": 0.48, "Zn 3d": 0.013}}, "ground_state": {"method": "r²SCAN", "program": "our DFT code", "energy_above_hull_meV_per_atom": 8, "magnetic_order": "antiferromagnetic"}, "notes_on_the_results": {"notes": ["Within 1.5 eV of the Fermi level the density of states, per eV and atom and averaged over about 0.1 eV, is highest (1.70) at the upper end of that range. Within 1.5 eV of the Fermi level it is lowest (0.53) at the Fermi level."]}, "run_times": {"this_property": ["Our DFT code, r²SCAN single point with density of states (24 atoms, 243 k-points, 1,536-point k-mesh for the density of states, spin-polarised): 2.4 min on 16 vCPUs (AMD EPYC)."]}}